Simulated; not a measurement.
{"formula": "Rb2PtH6", "space_group": "Fm-3m", "property": "lattice thermal conductivity", "of": {"temperature_K": 300}, "method": {"name": "the phonons' Boltzmann equation with three-phonon, four-phonon and isotope scattering, and wave-like tunnelling between branches, on forces from r²SCAN", "program": "The DFT code, phono3py 4.13 and FourPhonon 1.3, with our own scripts for the force constants", "known_error": "In our tests near 300 K, some in PBEsol, crystals that were too anharmonic for this method or had imaginary modes came out at 0.3 to 4 times the measured value."}, "notes": ["The crystal is taken as perfectly ordered, and any mixing of its elements on one kind of site, as in a solid solution, would usually lower the conductivity, and greatly if their masses differ widely.", "Wavevectors q are in the reciprocal axes of the conventional cell.", "The values leave out spin–orbit coupling.", "The remaining notes are on the crystal's structure and ground state.", "The gap in r²SCAN is typically 20 to 30% too narrow, by our tests.", "With spin–orbit coupling a gap in r²SCAN is usually too narrow, so it needn't be nearer the real one than the gap without."], "caution": "Some of these results are doubtful; see the notes after them.", "values": {"conductivity_W_per_m_K": null}, "structure": {"cell": {"a": 8.505}, "sites": [["Rb", "8c", 0.25, 0.25, 0.25], ["Pt", "4a", 0, 0, 0], ["H", "24e", 0.193, 0, 0]], "relaxed_in": "r²SCAN", "starting_structure": "a calculated one from the Materials Project"}, "ground_state": {"method": "r²SCAN", "program": "dft", "energy_above_hull_meV_per_atom": 0, "magnetic_order": "none"}, "notes_on_the_results": {"notes": ["The conductivity isn't settled, since the calculation gives its phonons a mean width of 24.3% of their frequencies, counting none as over 100%, which is too wide for the method, whose limit is 8%. That width may be the method's error, since the crystal has stiff bonds, with phonons up to 2128 cm⁻¹, and where such bonds swing, as in a molecular ion, this method can overstate four-phonon scattering. Without four-phonon scattering, whose calculated rates are unsure once they are so high, the mean width would be 0.6%. The fitted force constants give no imaginary phonon.", "The solution itself came to 3.91 W/(m K), as a mean over directions. That and the figures below may be far off, and count as no values. In our tests, crystals that were too anharmonic mostly came out at 0.4 to 0.9 times their measured conductivities, but CuI at 4 times. The force constants were fitted to the forces in 56 randomly displaced supercells, with Born charges found by perturbation theory with r²SCAN.", "The heat capacity is 1.25 MJ/(m³ K). In displacements as large as classical thermal motion's, the cubic forces are 20% of the harmonic ones. The strongest bonds set that figure, which says little of a loosely held atom. Over all the modes, most of which carry little heat, the phonons' widths are on average 24.3% of their frequencies, and would be 0.6% without four-phonon scattering. Four-phonon collisions make 17% of the scattering of those that carry the heat.", "Half of the heat is carried by phonons below 35 cm⁻¹, and nine tenths below 62, in a spectrum that reaches 2128 and whose widest gap runs from 890 to 1711. Half is carried by free paths of over 27 nm, in modes that hold 4.4% of the heat capacity. Half is carried by phonons that are faster than 1.4 km/s, and half by those that live longer than 18 ps. These medians follow whichever modes still carry the heat, so more scattering can raise them.", "By frequency, in steps of 10 cm⁻¹ from zero, the shares of the heat are 8, 15, 17, 21, 19, 8, 6 and 3%, with 3% above 80. By branch, counted from the lowest at each wavevector, the first 6 carry 36, 30, 25, 1, 2 and 2%, and the other 21 together 3%.", "These are the 8 modes with the largest shares of the heat on this mesh of 1,331 wavevectors, each with its number of equivalent wavevectors, its frequency, speed and lifetime, and their joint share: branch 1 at q = (1/11, 1/11, 1/11), ×8, 8 cm⁻¹, 1.4 km/s, 240 ps, 4.0%; branch 2 at q = (1/11, 1/11, 1/11), ×8, 8 cm⁻¹, 1.4 km/s, 240 ps, 4.0%; branch 1 at q = (2/11, 2/11, 0), ×12, 13 cm⁻¹, 1.3 km/s, 200 ps, 3.6%; branch 3 at q = (3/11, 1/11, 1/11), ×24, 30 cm⁻¹, 2.4 km/s, 25 ps, 3.0%; branch 3 at q = (2/11, 0, 0), ×6, 18 cm⁻¹, 2.5 km/s, 74 ps, 2.9%; branch 1 at q = (3/11, 3/11, 1/11), ×24, 20 cm⁻¹, 1.2 km/s, 91 ps, 2.6%; branch 3 at q = (1/11, 1/11, 1/11), ×8, 16 cm⁻¹, 2.5 km/s, 38 ps, 2.3%; branch 1 at q = (5/11, 3/11, 1/11), ×48, 28 cm⁻¹, 1.3 km/s, 33 ps, 1.9%. The modes nearest Γ also stand for the longer waves that the mesh misses, so their shares, and those of the lowest frequencies, depend on the mesh. The four-phonon rates are sampled at random, so the lifetime and share of a mode that is scattered mostly that way can be far off.", "It would be 26% higher without four-phonon scattering, the same with one isotope of each element, and 4% lower by relaxation times, which treat every collision as resisting the flow. Tunnelling between modes gives 19% of it, or 0.73 W/(m K), which is left out of the shares of the heat above. Our own correction for the longest sound waves, which phono3py's mesh samples poorly, gives 7% of the conductivity. In grains of 100 nm, whose walls scatter every phonon, it is 2.91 W/(m K), or 74% as much. That includes 0.73 W/(m K) of tunnelling, which was calculated again with the walls' scattering added to the modes' widths. Of the heat in those grains, tunnelling aside, half is carried below 39 cm⁻¹ and nine tenths below 68, and the lowest three branches carry 88%. Tunnelling isn't calculated again for the mean values without four-phonon scattering and with one isotope of each element, but is held at 0.73 W/(m K).", "By the fitted force constants, the lowest optical mode at Γ is 78 cm⁻¹, with 100% of its kinetic energy on Rb; and the lowest mode of the waves that double the cell, at L, is 34 cm⁻¹, moving the atoms mostly across the wavevector, with 60% of its kinetic energy on Pt and 38% on Rb. Under 40 cm⁻¹ the fit can be off by tens of cm⁻¹, and can hide a weak instability. A mode can be low because its atoms are heavy, so these shares needn't show which atom is held most loosely.", "At 300 K its phonons are strongly damped. Heat then also shifts their frequencies, which is left out, and can change the value by a third or more. The widths and the four-phonon share may be too high, and the conductivity too low, since the crystal has stiff bonds, with phonons up to 2128 cm⁻¹, and where such bonds swing, as in a molecular ion, this method can overstate four-phonon scattering. Hydrogen's zero-point motion is large, and its effect on the force constants is left out. In our test, r²SCAN gave LiH 1.5 times its measured conductivity, and NaH 3 times a pressed pellet's.", "A separate calculation of its harmonic spectrum, by frozen waves, found no imaginary mode at its own wavevectors."]}, "run_times": {"this_property": ["Drawing of randomly displaced supercells: 1 s on 4 vCPUs (AMD EPYC).", "r²SCAN single point, 30 runs: from 6 s (45 atoms, 2×2×2 k-mesh) to 12 s (45 atoms, 3×3×3 k-mesh) on 16 vCPUs (AMD EPYC), summing to 3.8 min.", "r²SCAN single point, 30 runs: from 8 s (27 atoms, 12 k-points) to 17 s (36 atoms, 12 k-points) on 4 vCPUs (AMD EPYC), summing to 6.4 min.", "r²SCAN DFPT permittivity and Born charges with their ground state (9 atoms, 4×4×4 k-mesh, further k-points of its own for the field's response): 12 s on 4 vCPUs (AMD EPYC).", "phono3py and FourPhonon, phonon Boltzmann transport with three-phonon scattering and randomly sampled four-phonon processes, after a fit of force constants to given forces (9 atoms, 1,331 three-phonon q-points): 58 s on 16 vCPUs (AMD EPYC).", "Together these used 1.7 vCPU-hours."]}}